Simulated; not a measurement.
{"formula": "ZrOS", "space_group": "P4/nmm", "property": "orbital make-up of the electronic states", "method": {"name": "r²SCAN, with Löwdin's projections of the states", "program": "our DFT code", "known_error": "In our tests on 61 crystals, our DFT code and VASP agreed within 0.05 eV on a centre and 1 point on a share nine times in ten, but another choice of orbitals often changes a share by 10 to 60% of itself, and typically moves a centre by 0.1 eV, or by 0.3 for an early metal's d and 0.7 for a metal's p."}, "notes": ["Our DFT code projects the states on free atoms' orbitals, made orthogonal by Löwdin's method, and our own script averages over energy, so counts and shares are approximate.", "A shell's centre is the mean energy of the middle 80% of its filled states, over all its element's atoms, and its marks are the means around their 10% and 90% points. Its count includes its share of the bonds, so a formally empty shell has one too.", "What a shell has below the lowest energy that is counted, as in the 2s bands of N, O and F, is left out, so its count can be short.", "Energies are from the valence-band top, and states are counted down to −12 eV. A shell may have gaps between its marks, so its centre is a mean and needn't be a level. Weight in a distant band can pull a mark far out, and the centre too.", "The shares of the highest filled and the lowest empty state are means over any states that are degenerate with them. Those within 0.3 eV can differ, since a flatter band nearby can outweigh that state.", "The rest of the states lies in shells that aren't named, such as most elements' outer s, or in no orbital, as between the atoms. Most metals' empty p shells aren't projected on, so their neighbours' counts and shares take in part of that weight.", "The remaining notes are on the crystal's structure and ground state.", "A real form can lie above another if it is made at high pressure or temperature. DFT can also misrank two forms, as r²SCAN puts rutile above anatase, and hcp Co above bcc.", "The gap in r²SCAN is typically 20 to 30% too narrow, by our tests."], "caution": "The crystal's structure or ground state is in some doubt; see the notes after the results.", "structure": {"origin_choice": 2, "cell": {"a": 3.601, "c": 6.377}, "sites": [["Zr", "2c", 0.25, 0.25, 0.1958], ["O", "2a", 0.75, 0.25, 0], ["S", "2c", 0.25, 0.25, 0.6288]], "relaxed_in": "r²SCAN", "starting_structure": "a calculated one from the Materials Project"}, "values": {"filled_shells": {"Zr 4d": {"electrons_per_atom": 2.0, "centre_eV": -3.97, "lower_mark_eV": -6.3, "upper_mark_eV": -1.2}, "O 2p": {"electrons_per_atom": 4.9, "centre_eV": -4.49, "lower_mark_eV": -6.2, "upper_mark_eV": -2.2}, "S 3p": {"electrons_per_atom": 4.6, "centre_eV": -2.72, "lower_mark_eV": -5.4, "upper_mark_eV": -0.9}}, "shares_within_0.3_eV_of_the_valence_band_top_percent": {"S 3p": 79, "O 2p": 13, "Zr 4d": 6, "the rest": 3}, "shares_within_0.3_eV_of_the_conduction_band_bottom_percent": {"Zr 4d": 79, "S 3p": 1, "the rest": 20}, "shares_of_the_highest_filled_state_percent": {"S 3p": 83, "O 2p": 12, "Zr 4d": 2, "the rest": 2}, "shares_of_the_lowest_empty_state_percent": {"Zr 4d": 79, "the rest": 21}}, "ground_state": {"method": "r²SCAN", "program": "our DFT code", "energy_above_hull_meV_per_atom": 29, "magnetic_order": "none"}, "notes_on_the_results": {"notes": ["The remaining notes are on the crystal's structure and ground state.", "The crystal lies 29 meV per atom above another structure of this formula, a measured one (COD 9009070) in space group P2_13."]}, "run_times": {"this_property": ["Our DFT code, r²SCAN single point with density of states (6 atoms, 196 k-points, 2,025-point k-mesh for the density of states): 6 s on 4 vCPUs (AMD EPYC)."]}}